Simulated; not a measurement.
{"formula": "Zn3WN4", "space_group": "Pmn2_1", "property": "a calculation that gave no result", "of": {"calculation": "a search for hops in a learned potential", "settings": {"ion": "N", "by": "interstitial"}}, "method": {"name": "a search for hops in a learned potential, for the crystal as relaxed in r²SCAN", "program": "UPET 0.3.1, and the DFT code"}, "notes": ["The remaining notes are on the crystal's structure and ground state.", "The gap in r²SCAN is typically 20 to 30% too narrow, by our tests."], "structure": {"cell": {"a": 6.514, "b": 5.634, "c": 5.309}, "sites": [["Zn", "2a", 0, 0.1676, 0], ["Zn", "4b", 0.2487, 0.3324, 0.4993], ["W", "2a", 0, 0.83, 0.5], ["N", "2a", 0, 0.1433, 0.6163], ["N", "2a", 0, 0.8292, 0.1498], ["N", "4b", 0.2366, 0.6735, 0.6159]], "relaxed_in": "r²SCAN", "starting_structure": "a calculated one from the Materials Project"}, "ground_state": {"method": "r²SCAN", "program": "dft", "energy_above_hull_meV_per_atom": 0, "magnetic_order": "none"}, "notes_on_the_results": {"notes": ["No barrier is given for interstitial N, since the search in the learned potential failed to reach the saddle of a hop that may decide the barrier, and a second search, in PET-OMat, gave no sound path either. So DFT had no sound path to calculate. The search ran in the learned potential PET-MAD, in a supercell of 64 atoms that repeats every 10.1 Å, with the crystal's lattice held. The interstitial and its saddles were then relaxed again in a cell of 256 atoms (15.5 Å), whose energies are given. The potential has no notion of charge. The interstitial can rest in several forms. Form A is at (0.00, 0.07, 0.75), with 1 Zn at 1.94 Å, 1 W at 1.95 Å and 1 N at 1.31 Å. Form B, which is 0.07 eV higher, is at (0.00, 0.95, 0.19), with 1 W at 1.93 Å, 1 Zn at 1.94 Å and 1 N at 1.31 Å. Form C, which is 0.07 eV higher, is at (0.22, 0.23, 0.03), with 1 Zn at 1.91 Å, 1 W at 1.96 Å and 1 N at 1.32 Å. Form D, which is 0.08 eV higher, is at (0.32, 0.29, 0.25), with 1 Zn at 1.92 Å, 1 W at 1.94 Å and 1 N at 1.32 Å. Energies are counted from the interstitial's lowest form. The interstitial's lowest hops are one from form C to form D, in which 2 atoms move together, by 0.82 and 0.75 Å, with its saddle at 0.24 eV; one from form A to form C, in which 2 atoms move together, by 2.85 and 0.82 Å, at 2.50 eV; one from form C to form D, in which 2 atoms move, but not in step, by 2.81 and 2.67 Å, at 2.50 eV; one from form C to form D, in which 2 atoms move, but not in step, by 2.77 and 2.52 Å, at 2.51 eV; one from form C to form C, in which 2 atoms move, but not in step, by 2.85 and 2.67 Å, at 2.58 eV. Of 40 candidate hops, 16 were followed to a saddle, and 5 of those proved to be several hops in a row. The search dropped 1 of the 40 beforehand, for lying over about 5 eV halfway or for sliding to another resting place. As the potential relaxes them, without DFT, the hops that it followed to a saddle cross the crystal in the ac plane at 2.50 eV, which is at best an upper limit. That figure doesn't count as a value. Halfway along, and roughly relaxed by the potential in the smaller cell, one hop whose saddle wasn't reached lies at 0.36 eV. The search broke down there, so that is no result. Its band had its highest image at 2.85 eV when given up, which is no result either. The search was then repeated with PET-OMat as the potential. As the potential relaxes them, without DFT, the hops that it followed to a saddle cross the crystal along a at 1.87 eV, which is at best an upper limit. That figure doesn't count as a value. Halfway along, and roughly relaxed by the potential in the smaller cell, 2 hops whose saddles weren't reached lie at 1.37 eV and 1.73 eV. The search broke down there, so that is no result. Their bands had their highest images at 2.35 eV and 2.11 eV when given up, which is no result either. Every barrier, place, length and energy here, but the perfect crystal's, comes from structures that the learned potential relaxed and DFT didn't. Fixed settings of the search for hops, unless a run says otherwise: BFGS relaxes the defect's forms to 0.015 eV/Å or for 150 steps, whichever comes first. Each hop is first relaxed halfway along, in up to 5 of the roomiest ways past the atoms in between. Only hops that may bear on a barrier, and a few more, get a band, by one of those ways. Another way gets one only if its middle lies below that band's top, so a lower way can be missed. A band starts with 5 to 9 images between its ends, and has springs of 1 eV/Å² and the improved tangent. FIRE moves it to 0.3 eV/Å or for 25 steps, and then, with its top image climbing and looser limits for the others, to 0.04 eV/Å or for 80 steps. A band that passes a resting place is split there. A top image that hasn't settled is then moved on its own, by BFGS. A hop is given up if its ends relax to other places, if over 0.12 eV/Å is left on its top image, or if an atom jumps over 2.2 Å between images. In a larger cell BFGS relaxes each form and saddle to 0.01 eV/Å or for 110 steps, with a saddle kept from moving along its unstable mode, or along its band if none is found. It counts as lost there if its fastest atom's distance to one of its 4 nearest neighbours changes by over 0.3 Å. Any band still running 120 minutes into the search is stopped, and so is any relaxation at 180 minutes. Fixed settings of the denser bands in PET-MAD: up to 12 hops that still have no saddle, and may decide the easiest path or the barrier that was asked for, get such bands from two starts, and keep the lower. Those have 7 to 35 images between their ends, whatever number the run has set, and springs of 5 eV/Å². FIRE moves them whole for up to 250 steps, and only then do their top images climb, by BFGS. They are given up 220 minutes into the search, and in this potential the search's other two limits on time are 180 minutes longer than usual. Within one search, any second potential only recalculates the energies, with no atom moved, and its figures aren't given here."]}, "run_times": {"this_calculation": ["The learned potential PET-MAD, relaxations and nudged elastic bands for an interstitial's hops, then single points of the smaller cell in PET-OMat (65 atoms, at least 16 paths, minima and saddles relaxed again with 257 atoms): 4.6 h on 16 vCPUs (AMD EPYC).", "The learned potential PET-OMat, relaxations and nudged elastic bands for an interstitial's hops, then single points of the smaller cell in PET-MAD (65 atoms, at least 35 paths, minima and saddles relaxed again with 257 atoms): 4.7 h on 16 vCPUs (AMD EPYC).", "Together these used 150 vCPU-hours."]}}